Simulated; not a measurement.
{"formula": "Nb4MoMn5", "space_group": "P4/mmm", "property": "relaxed structure and formation energy", "method": {"name": "r²SCAN", "program": "dft", "known_error": "On magnetic metals in our tests, it missed measured formation enthalpies by 0.08 eV per atom and volumes by 2% on average. Its competing phases and elements may have used any of our builds. Put on one zero, their energies agreed within 0.13 meV per atom in nine of ten, but about one magnetic run in fifty ended in another state."}, "notes": ["A learned potential took the relaxation's first steps, and DFT finished it. No distortion of lower symmetry was looked for, except any that an order of spins or orbitals brings, so the crystal may be unstable against one.", "The hull is built from a list of measured and predicted phases of these elements, in the same method. Most of those were relaxed by a learned potential and then loosely by DFT, which in a few left the potential's cell as it was.", "In our tests the cohesive energies of 22 transition metals missed by 0.4 eV per atom on average, and a compound carries its elements' errors in proportion.", "The states at the Fermi level are averaged over about 0.1 eV.", "A label such as Nb1 counts that element's sites, in the structure's order.", "The formation energy is relative to bcc Nb, bcc Mo and antiferromagnetic δ-Mn (lower in r²SCAN than its usual form).", "Our list of phases has no other structure of this formula, so none was compared.", "r²SCAN can give a metal moments that are too large, or that the real one lacks, and can choose the wrong order."], "structure": {"cell": {"a": 3.048, "c": 15.62}, "sites": [["Nb", "2g", 0, 0, 0.2069], ["Nb", "2g", 0, 0, 0.4021], ["Mo", "1a", 0, 0, 0], ["Mn", "1d", 0.5, 0.5, 0.5], ["Mn", "2h", 0.5, 0.5, 0.097], ["Mn", "2h", 0.5, 0.5, 0.3042]], "relaxed_in": "r²SCAN", "before_relaxation": {"source": "a calculated one from the Alexandria database", "space_group": "P4/mmm", "cell": {"a": 3.052, "c": 15.289}, "sites": [["Nb", "2g", 0, 0, 0.1987], ["Nb", "2g", 0, 0, 0.3996], ["Mo", "1a", 0, 0, 0], ["Mn", "1d", 0.5, 0.5, 0.5], ["Mn", "2h", 0.5, 0.5, 0.0958], ["Mn", "2h", 0.5, 0.5, 0.2977]]}}, "values": {"formation_energy_eV_per_atom": 0.082, "energy_above_hull_meV_per_atom": 139, "cohesive_energy_eV_per_atom": 4.67, "band_gap_eV": 0.0, "states_at_fermi_level_per_eV_per_atom": 0.55, "unenhanced_sommerfeld_coefficient_mJ_per_K2_per_mol_of_atoms": 1.3, "density_g_per_cm3": 8.5, "volume_Å3_per_atom": 14.51, "magnetic_order": "ferrimagnetic", "kind_of_order_is_decided_in_this_method": true, "net_moment_μB_per_formula_unit": 3.25, "dimensions_of_bonding": 3, "is_polar": false, "nearest_neighbours_Å": {"Mo–Mn": 2.63, "Nb–Mn": 2.64}, "neighbours": {"Nb1": "8 Mn (4 at 2.64 and 4 at 2.75 Å), 5 Nb at 3.05 Å and 1 Mo at 3.23 Å", "Nb2": "8 Mn at 2.64 Å and 6 Nb (5 at 3.05 and 1 at 3.06 Å)", "Mo": "8 Mn at 2.63 Å, 4 Mo at 3.05 Å and 2 Nb at 3.23 Å", "Mn1": "8 Nb at 2.64 Å and 6 Mn (4 at 3.05 and 2 at 3.06 Å)", "Mn2": "4 Mo at 2.63 Å, 4 Nb at 2.75 Å and 5 Mn (1 at 3.03 and 4 at 3.05 Å)", "Mn3": "8 Nb at 2.64 Å and 5 Mn (4 at 3.05 and 1 at 3.06 Å)"}, "lowest_mixture_of_other_formulas": [{"formula": "NbMn2", "space_group": "Ama2", "share_of_atoms": 0.75, "formation_energy_eV_per_atom": -0.037}, {"formula": "Nb3Mo2", "space_group": "I4/mmm", "share_of_atoms": 0.25, "formation_energy_eV_per_atom": -0.117, "structure_is_from": "Alexandria"}], "energy_above_that_mixture_meV_per_atom": 139}, "run_times": {"relaxation_and_ground_state": ["The learned potential PET-OMat, first guess at the structure, which DFT may not use (10 atoms): 11 s on 4 vCPUs (AMD EPYC).", "r²SCAN single point, 2 runs (10 atoms, spin-polarised): 37 s (256 k-points, light settings) and 2.1 min (64 k-points) on 4 vCPUs (AMD EPYC).", "r²SCAN relaxation, 5 runs (10 atoms): from 8 s (676 k-points, 3 steps) to 22 s (256 k-points, spin-polarised, 8 steps) on 16 vCPUs (AMD EPYC), summing to 68 s.", "r²SCAN single point, 18 runs (10 atoms): from 9 s (256 k-points, light settings) to 42 s (256 k-points, spin-polarised, light settings) on 4 vCPUs (AMD EPYC), summing to 7.4 min.", "r²SCAN single point, 6 runs (20 atoms, 128 k-points, spin-polarised, light settings): 17 to 33 s each on 16 vCPUs (AMD EPYC), summing to 2.4 min.", "r²SCAN single point with band energies (10 atoms, 576 k-points, bands at 162 k-points, spin-polarised): 18 s on 16 vCPUs (AMD EPYC).", "Together these used 1.7 vCPU-hours."]}}